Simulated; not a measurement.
{"formula": "YZn5", "space_group": "P6_3/mmc", "property": "Bader charges", "method": {"name": "r²SCAN, with Bader's analysis of the density", "program": "our DFT code", "known_error": "In our tests on over 100 crystals, our DFT code's and VASP's mean charges of an element differed by 0.01 e in the median, and by about 0.3 e at most, in perchlorates, where our DFT code's match a calculation with all the electrons."}, "notes": ["Sites are numbered by element in the order of the structure's list, and are given only where an element's atoms differ by 0.05 e or more.", "A Bader charge is not an oxidation state: in a salt it's usually smaller, and in an alloy it also counts how the atoms share the space.", "Our own script averages the atoms' charges, and gives any maximum of the density on a bond between two like atoms of a non-metal or metalloid to those atoms.", "Electrons between the atoms, as in an electride, count as an atom's unless the density has a maximum there.", "The remaining notes are on the crystal's structure and ground state.", "A real form can lie above another if it is made at high pressure or temperature. DFT can also misrank two forms, as r²SCAN puts rutile above anatase, and hcp Co above bcc."], "caution": "The crystal's structure or ground state is in some doubt; see the notes after the results.", "structure": {"cell": {"a": 8.796, "c": 8.949}, "sites": [["Y", "6h", 0.1879, 0.3758, 0.25], ["Zn", "2a", 0, 0, 0], ["Zn", "4f", "1/3", "2/3", 0.0121], ["Zn", "6g", 0.5, 0, 0], ["Zn", "6h", 0.5684, 0.1368, 0.25], ["Zn", "12k", 0.162, 0.324, 0.5926]], "relaxed_in": "r²SCAN", "starting_structure": "a calculated one from the Materials Project"}, "values": {"mean_charges_e": {"Y": 1.61, "Zn": -0.32}, "charges_of_unlike_sites_e": {"Zn1": -0.12, "Zn2": -0.49, "Zn3": -0.37, "Zn4": -0.25, "Zn5": -0.31}, "mean_basin_volumes_Å3": {"Y": 16.4, "Zn": 16.7}}, "ground_state": {"method": "r²SCAN", "program": "our DFT code", "energy_above_hull_meV_per_atom": 18, "magnetic_order": "none"}, "notes_on_the_results": {"notes": ["The remaining notes are on the crystal's structure and ground state.", "The crystal lies 18 meV per atom above another structure of this formula, one from the Materials Project in space group P6/mmm."]}, "run_times": {"this_property": ["Our DFT code, r²SCAN single point with Bader charges (36 atoms, 6×6×6 k-mesh): 39 s on 16 vCPUs (AMD EPYC)."]}}